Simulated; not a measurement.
{"property": "migration barrier of a dopant or an impurity", "host": "BAs", "host_structure": "zinc-blende", "guest": "Na", "defect": "interstitial Na", "charge": 1, "unpaired_electrons": 0, "choice_of_charge": "Only this charge was tried. It needn't be the stable one at a given Fermi level.", "definition": "The highest point of the lowest path that was found on which the guest can travel without end in at least one direction, counted from the defect's lowest form (a form is a relaxed local minimum), at a fixed charge and spin. As for diffusion in equilibrium, the path needn't pass through that form, though a guest that starts there has to get out of it first. The guest may take a host atom's site while that atom stays beside it (within 3.3 Å for the lowest form, unless the path has a lower one, and about 4.7 Å on the way, or 0.3 Å more in the larger cell). It leaves out the energy to form the defect, and any trapping at others.", "method": "Plane-wave PAW DFT in our DFT code, on the host's r²SCAN lattice, with the supercell fixed and all atoms free. Forms were relaxed from many starts and joined by climbing-image elastic bands, in r²SCAN at 420 eV, in 64 sites with 2×2×2 k-points. The search then went on from its low forms and hops in 216 sites with one mean-value k-point. In all it took 39 relaxations and 11 bands in r²SCAN. r²SCAN's barrier is from single points on the deciding structures, at 520 eV with 2×2×2 k-points. HSE06's adds to each of those the change from r²SCAN to HSE06 in the 64-site cell, where both relaxed the forms and the bands. HSE06 had no search of its own. The barrier has no spin polarisation. Single points at 420 eV, with the searches' k-points, then tested the lowest form and the highest saddle against r²SCAN's triplet and, if that lay under 2.5 eV above, against a start with opposite spins. Warnings about magnetism can come from those. A charged cell has a uniform background, and no correction, which would nearly cancel in a barrier. There is no zero-point, thermal, spin–orbit or added dispersion term.", "known_errors": "Against measured barriers of interstitials, r²SCAN missed 13 in covalent semiconductors, mostly silicon, by 0.11 eV on average (at worst 0.75 too low); 5 of H, Li and He in TiO₂, SnO₂ and In₂O₃ by 0.42 eV on average (at worst 1.15 too low); and 10 loosely measured ones, most in nitrides, by 0.43 eV on average (at worst 1.15 too low). HSE06 did about as well. None was of a halogen or in HfO₂, ZrO₂ or Al₂O₃, and a measured barrier can include trapping or be along a harder direction. The search can miss a lower form or path. A second one, with other random starts and twice the effort, moved 3 of 97 barriers by over 0.1 eV. VASP, on the same structures, came within 0.02 eV of 18 r²SCAN barriers of closed-shell defects in hosts with a gap, on average, and 0.11 at worst.", "migration_barrier_eV": {"r2SCAN": 1.98, "HSE06": 1.99}, "r2SCAN_barrier_is_for_travel": "in all three dimensions", "directions": {"about": "These are r²SCAN's as relaxed, and those by extent count from form A. Directions and planes are in the conventional cell, and stand for their equivalents, which together may span more dimensions than one path does. All but the lowest had a lighter search, and so are upper bounds.", "r2SCAN_barriers_by_extent_of_travel_eV": {"in all three dimensions": 1.98}}, "path": {"about": "Structures and energies here are r²SCAN's as relaxed, before the final single points, and energies count from form A. A letter stands for all of a form's copies by symmetry, and a hop may be taken either way. Up to five of the lowest forms are listed, with those on the path. Other atoms than those named may lie well off their sites.", "forms": {"A": {"r2SCAN_energy_eV": 0.0, "is": "Na between the sites. Nearest to the guest are 4 B at 2.19 Å and 6 As at 2.50 Å."}, "B": {"r2SCAN_energy_eV": 0.96, "is": "Na between the sites. Nearest to the guest are 4 As at 2.27 Å and 6 B at 2.46 Å."}}, "hops": [{"hop": 1, "between": ["A", "B"], "largest_moves": "Na by 2.1 Å", "r2SCAN_energies_along_it_eV": [0.0, 0.93, 1.98, 1.4, 0.97], "is_the_highest": true}], "a_sequence_of_hops_that_repeats": [1, 1], "at_the_highest_saddle": "Nearest to the guest are 3 B at 2.19 Å and 3 As at 2.24 Å."}, "r2SCAN_as_relaxed_by_sites_in_the_supercell_eV": {"64": 2.04, "216": 1.98, "64, for the larger cell's form and saddle": 2.04}, "structures": {"about": "The cells are the host's r²SCAN ones. The atoms are those within 4.5 Å of the guest, in Å from it, as r²SCAN relaxed them. The saddle needn't lie beside the lowest form.", "space_group": "F-43m (216)", "conventional_cell_ang": [[4.784, 0.0, 0.0], [0.0, 4.784, 0.0], [0.0, 0.0, 4.784]], "supercell_ang": [[0.0, -14.351, 0.0], [-14.351, 0.0, 0.0], [0.0, 0.0, -14.351]], "lowest_form": ["Na 0.00 0.00 0.00", "B -1.26 -1.27 1.27", "B 1.27 1.26 1.27", "B 1.27 -1.27 -1.26", "B -1.27 1.27 -1.27", "As 0.00 2.50 0.00", "As 0.00 0.00 -2.50", "As -2.50 0.00 0.00", "As 2.50 0.00 0.00", "As 0.00 0.00 2.50", "As 0.00 -2.50 0.00", "B 1.21 3.62 -1.21", "B 1.21 1.21 -3.62", "B -1.21 3.62 1.21", "B 3.62 1.21 -1.21", "B -3.62 1.21 1.21", "B -1.21 1.21 3.62", "B -3.62 -1.21 -1.21", "B -1.21 -1.21 -3.62", "B -1.21 -3.62 -1.21", "B 1.21 -1.22 3.62", "B 3.62 -1.22 1.21", "B 1.21 -3.63 1.21", "As 2.40 2.39 -2.40", "As -2.40 2.39 2.40", "As -2.40 -2.40 -2.40", "As 2.40 -2.40 2.40", "As 2.43 2.43 2.43", "As -2.43 -2.43 2.43", "As 2.43 -2.43 -2.43", "As -2.43 2.43 -2.43"], "highest_saddle": ["Na 0.00 0.00 0.00", "B -2.02 -0.59 0.59", "B 0.59 -0.59 -2.02", "B 0.59 2.02 0.59", "As -0.77 0.77 1.96", "As -0.77 -1.96 -0.77", "As 1.96 0.77 -0.77", "As 1.70 -1.70 1.70", "B 0.51 -2.96 0.51", "B 2.96 -0.51 0.51", "B 0.51 -0.51 2.96", "B -1.83 1.83 -1.83", "As -0.65 3.08 -0.65", "As -3.08 0.65 -0.65", "As -0.65 0.65 -3.08", "As 1.77 3.13 1.77", "As -3.13 -1.77 1.77", "As 1.77 -1.77 -3.13", "B -1.95 1.95 3.04", "B -1.95 -3.04 -1.95", "B 3.04 1.95 -1.95"]}, "warnings_in_any_run_including_those_set_aside": {"cutoff_below_recommended": "The cutoff of 420 eV is below the recommended 500 eV.", "neb_end_point": "The first end point is at least 0.978 eV higher than another geometry on the same side of the energy maximum, so the barrier from this end point is underestimated.", "lost_moment": "An atom or the cell lost its initial magnetic moment."}, "run_times": ["a first look at one charge, with several r²SCAN relaxations side by side, in our DFT code (65 atoms): 181 s on 16 vCPUs (AMD EPYC).", "a stretch of the search, which is many r²SCAN relaxations and elastic bands, in our DFT code, 2 runs (65 to 217 atoms): 1,085 to 1,365 s each on 16 vCPUs (AMD EPYC).", "r²SCAN single point, in our DFT code, 2 runs (65 atoms): 29 to 32 s each on 16 vCPUs (AMD EPYC).", "r²SCAN single point, at the higher cutoff and on the finer mesh, in our DFT code, 2 runs (217 atoms): 228 to 244 s each on 16 vCPUs (AMD EPYC).", "relaxations in r²SCAN and then in HSE06, in our DFT code (65 atoms): 115 s on 16 vCPUs (AMD EPYC).", "elastic bands in r²SCAN and then in HSE06, with their ends' relaxations, in our DFT code (65 atoms): 343 s on 16 vCPUs (AMD EPYC).", "HSE06 single point, in our DFT code (65 atoms): 96 s on 16 vCPUs (AMD EPYC).", "r²SCAN single points that test a closed shell against spin-polarised states, in our DFT code (217 atoms): 480 s on 16 vCPUs (AMD EPYC).", "r²SCAN and HSE06 single points that test a closed shell against spin-polarised states, in our DFT code, 2 runs (65 atoms): 535 to 607 s each on 16 vCPUs (AMD EPYC)."]}